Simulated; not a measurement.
{"formula": "BaCuSeF", "space_group": "P4/nmm", "property": "relaxed structure and ground state", "method": {"name": "HSEsol", "program": "dft", "in_general": "The crystal is relaxed with density functional theory in a plane-wave PAW code, using HSEsol, a hybrid of PBEsol with a quarter of exact exchange at short range, with spin. DFT starts from a learned potential's guess (PET-MAD or PET-OMat) where that lies near the starting structure, and from the starting structure too where the guess goes far. A few collinear magnetic orders are tried wherever a moment survives, and the relaxation keeps the starting symmetry unless such an order lowers it. All this is at 0 K, for perfectly ordered crystals, without zero-point energy, spin–orbit coupling, a Hubbard U or long-range dispersion forces. Here r²SCAN relaxes each crystal first and searches its magnetic orders. HSEsol then relaxes it again on a coarser k-mesh, and its energy is corrected to the usual mesh by the change that r²SCAN shows between the two. In HSE06, where we tested it, that leaves an error of about 2 meV per atom in an insulator, and up to 20 in a metal. Where both functionals give a crystal no moments and a gap of over 0.15 eV, and r²SCAN shows that the coarser mesh displaces its structure, that is corrected in the same way.", "caveats": ["HSEsol keeps HSE06's screening length, which HSE06's authors chose partly by its agreement with 13 solids' measured band gaps, and this crystal may have been among them."]}, "values": {"volume_Å3_per_atom": 19.8, "density_g_per_cm3": 6.27, "formation_energy_eV_per_atom": -2.26, "band_gap_eV": 2.46, "least_direct_gap_eV": 2.46, "magnetic_order": "none"}, "structure": {"origin_choice": 2, "cell": {"a": 4.185, "c": 9.045}, "sites": [["Ba", "2c", 0.25, 0.25, 0.3293], ["Cu", "2a", 0.75, 0.25, 0], ["Se", "2c", 0.25, 0.25, 0.8463], ["F", "2b", 0.75, 0.25, 0.5]], "relaxed_in": "HSEsol", "starting_structure": "a calculated one from the Materials Project", "before_relaxation": {"space_group": "P4/nmm", "origin_choice": 2, "cell": {"a": 4.264, "c": 9.247}, "sites": [["Ba", "2c", 0.25, 0.25, 0.3276], ["Cu", "2a", 0.75, 0.25, 0], ["Se", "2c", 0.25, 0.25, 0.8488], ["F", "2b", 0.75, 0.25, 0.5]]}}, "notes_on_the_results": {"notes": ["Relaxed BaCuSeF: space group P4/nmm, 8 atoms in the primitive cell, 19.80 Å³ per atom, 6.27 g/cm³", "Neighbours: Ba has 4 F at 2.60 Å and 4 Se at 3.36 Å [BaF₄Se₄ square antiprism]. Cu has 4 Se at 2.51 Å and 4 Cu at 2.96 Å [CuSe₄ tetrahedron]. Se has 4 Cu at 2.51 Å and 4 Ba at 3.36 Å. F has 4 Ba at 2.60 Å. The shortest Ba–Cu distance is 3.64 Å.", "Formation energy: −2.260 eV per atom, from bcc Ba (space group Im-3m), fcc Cu (space group Fm-3m), trigonal Se (space group P3_121) and F₂ molecules.", "Magnetism: no moments.", "r²SCAN had relaxed the crystal to 20.43 Å³ per atom.", "Band gap (HSEsol): 2.46 eV, direct, at Γ. On this structure r²SCAN's gap is 1.72 eV, and direct."]}, "run_times": {"this_calculation": ["r²SCAN single point, 4 runs (8 atoms): from 4 s (36 k-points) to 14 s (64 k-points, spin-polarised) on 4 vCPUs (AMD EPYC), summing to 35 s.", "r²SCAN relaxation (8 atoms, 64 k-points, 4 steps): 8 s on 4 vCPUs (AMD EPYC).", "HSEsol relaxation (8 atoms, 36 k-points, 7 steps): 1.9 min on 16 vCPUs (Intel Xeon).", "r²SCAN single point with band energies, 4 runs (8 atoms, 64 k-points): from 4 s (bands at 6 k-points) to 9 s (bands at 55 k-points) on 4 vCPUs (AMD EPYC), summing to 24 s.", "HSEsol single point (8 atoms, 64 k-points): 22 s on 16 vCPUs (AMD EPYC).", "Together these used 40 vCPU-minutes."]}}